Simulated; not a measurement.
{"formula": "Ta4NbW4", "space_group": "I4/mmm", "property": "plasma frequency and Fermi velocity", "method": {"name": "r²SCAN", "program": "The DFT code and BoltzTraP2 26.3.1", "known_error": "In our tests on 28 metals, its plasma frequencies missed the measured ones by 13% in the median and were mostly too high, most of all in the magnets Fe and FeSn, at 1.7 and 2.6 times the measured."}, "notes": ["BoltzTraP2 interpolated the bands from 2418 irreducible k-points. The sums over the Fermi surface are at 300 K, without spin–orbit coupling. The plasma frequency is Drude's, unscreened. All electrons are taken to have one mean free path λ, which isn't calculated. Correlations that make electrons heavier are left out."], "values": {"plasma_frequency_eV": 6.43, "rms_fermi_velocity_1e5_m_per_s": 5.62, "resistivity_times_mean_free_path_1e-16_ohm_m2": 7.45, "lowest_plasma_frequency_eV": 5.96, "highest_plasma_frequency_eV": 7.29, "resistivity_times_mean_free_path_along_best_axis_1e-16_ohm_m2": 5.78, "resistivity_times_mean_free_path_along_worst_axis_1e-16_ohm_m2": 8.71}, "structure": {"cell": {"a": 9.73, "c": 3.217}, "sites": [["Ta", "8h", 0.3337, 0.3337, 0], ["Nb", "2a", 0, 0, 0], ["W", "8i", 0.3387, 0, 0]], "relaxed_in": "r²SCAN", "starting_structure": "a calculated one from the Alexandria database"}, "ground_state": {"method": "r²SCAN", "program": "dft", "energy_above_hull_meV_per_atom": 37, "magnetic_order": "none"}, "notes_on_the_results": {"notes": ["The plasma frequency is 5.96 eV in the ab plane and 7.29 along c, with a root mean square of 6.43. On their own k-mesh, these sums have 0.85 states per eV and atom at the Fermi level.", "The resistivity times λ is 8.71 × 10⁻¹⁶ Ω m² in the ab plane and 5.78 along c, with a harmonic mean of 7.45."]}, "run_times": {"this_property": ["r²SCAN single point with band energies (9 atoms, 375 k-points, bands at 78 k-points): 20 s on 4 vCPUs (AMD EPYC).", "r²SCAN single point with band energies, 9 runs (9 atoms, 375 k-points): from 10 s (bands at 150 k-points) to 23 s (bands at 1,209 k-points) on 16 vCPUs (AMD EPYC), summing to 2.1 min.", "BoltzTraP2, band interpolation and Boltzmann transport, 5 runs (9 atoms): from 11 s (10 bands, 78 irreducible k-points) to 69 s (12 bands, 2,418 irreducible k-points) on 4 vCPUs (AMD EPYC), summing to 2.3 min.", "Together these used 44 vCPU-minutes."]}}